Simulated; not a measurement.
{"series": "Guests in place of Al at the Σ5 (310)[001] symmetric tilt boundary of RhAl (CsCl type)", "what_changes": "the guest", "about": "These values are gathered from the members' own records, and the series may have further members that aren't given here. A pair of members is compared in the methods that have both. The methods disagree on it if two put it in opposite orders, each by more than any stated margin, and it's otherwise too close to tell if one is within that margin. Signs are counted likewise. A percentage is null where the mean size is within the margin. Agreement between methods doesn't show that they're right.", "quantities": [{"quantity": "segregation energy, in eV: the guest's lowest form at the boundary less its lowest in the bulk, so negative where it's bound", "methods_and_checks": [{"for": ["Mg in place of Al", "Si in place of Al", "P in place of Al", "S in place of Al", "Ti in place of Al", "Ni in place of Al", "Cu in place of Al", "Zn in place of Al", "Ge in place of Al", "Zr in place of Al", "Nb in place of Al", "Mo in place of Al", "Ru in place of Al", "Rh in place of Al", "Ag in place of Al", "Sn in place of Al", "Ta in place of Al", "W in place of Al"], "about": "r²SCAN relaxations, from a learned potential's search, with the other methods as single points on those structures, scaled to their own lattices. They're at 0 K, with one guest in a small periodic cell. A guest is kept to its named sort of site, in the bulk too, though it may prefer another. In our tests on 6 cases in conducting compounds, twice the area moved the lowest segregation energy by 0.03 eV on average (3% of the mean size, and at most 0.05 eV), and the change in the work of separation by 0.02 eV on average (2% of the mean size, and at most 0.03 eV). Harder searches on other potentials found a form over 0.05 eV lower, in the bulk or at the boundary, in 1 of 20 random cases, and on the faces in 1 of 20. The wider cells were of NiAl, RuAl and TiN, the searches were in those, ZrN and TaN, and neither had a silicide or an antisite. Too few measurements could be compared to pass or fail our segregation energies in conducting compounds. Against the only one, a loosely measured free energy in NiAl, r²SCAN bound the guest too strongly, by 438% of the measured size."}, {"for": ["Cl in place of Al"], "about": "r²SCAN relaxations, from a learned potential's search, with the other methods as single points on those structures, scaled to their own lattices. They're at 0 K, with one guest in a small periodic cell. A guest is kept to its named sort of site, in the bulk too, though it may prefer another. In our tests on 6 cases in conducting compounds, twice the area moved the lowest segregation energy by 0.03 eV on average (3% of the mean size, and at most 0.05 eV), and the change in the work of separation by 0.02 eV on average (2% of the mean size, and at most 0.03 eV). Harder searches on other potentials found a form over 0.05 eV lower, in the bulk or at the boundary, in 1 of 20 random cases, and on the faces in 1 of 20. The wider cells were of NiAl, RuAl and TiN, the searches were in those, ZrN and TaN, and neither had a silicide or an antisite. The perfect crystal's energy, from which a segregation energy counts, is corrected to a cell of 432 sites, by r²SCAN's change there, in every method. Too few measurements could be compared to pass or fail our segregation energies in conducting compounds. Against the only one, a loosely measured free energy in NiAl, r²SCAN bound the guest too strongly, by 438% of the measured size."}, {"for": ["Mn in place of Al", "Co in place of Al"], "about": "r²SCAN relaxations, from a learned potential's search, with the other methods as single points on those structures, scaled to their own lattices. They're at 0 K, with one guest in a small periodic cell. A guest is kept to its named sort of site, in the bulk too, though it may prefer another. In our tests on 6 cases in conducting compounds, twice the area moved the lowest segregation energy by 0.03 eV on average (3% of the mean size, and at most 0.05 eV), and the change in the work of separation by 0.02 eV on average (2% of the mean size, and at most 0.03 eV). Harder searches on other potentials found a form over 0.05 eV lower, in the bulk or at the boundary, in 1 of 20 random cases, and on the faces in 1 of 20. The wider cells were of NiAl, RuAl and TiN, the searches were in those, ZrN and TaN, and neither had a silicide or an antisite. Too few measurements could be compared to pass or fail our segregation energies in conducting compounds. Against the only one, a loosely measured free energy in NiAl, r²SCAN bound the guest too strongly, by 438% of the measured size."}], "members": [{"member": "Mg in place of Al", "PBEsol": -0.08}, {"member": "Si in place of Al", "r²SCAN": -0.56, "PBEsol": -0.49, "RPBE": -0.51}, {"member": "P in place of Al", "r²SCAN": -1.66, "PBEsol": -1.32, "RPBE": -1.48}, {"member": "S in place of Al", "r²SCAN": -2.04, "PBEsol": -1.83, "RPBE": -1.67}, {"member": "Cl in place of Al", "r²SCAN": -2.2, "PBEsol": -1.77, "RPBE": -1.76}, {"member": "Ti in place of Al", "r²SCAN": -0.39, "PBEsol": -0.34, "RPBE": -0.32}, {"member": "Mn in place of Al"}, {"member": "Co in place of Al", "r²SCAN": -0.27, "PBEsol": -0.32, "RPBE": -0.28}, {"member": "Ni in place of Al", "r²SCAN": -0.35, "PBEsol": -0.35, "RPBE": -0.32}, {"member": "Cu in place of Al", "r²SCAN": -0.21, "PBEsol": -0.22, "RPBE": -0.19}, {"member": "Zn in place of Al", "r²SCAN": -0.12, "PBEsol": -0.13, "RPBE": -0.11}, {"member": "Ge in place of Al", "r²SCAN": -0.74, "PBEsol": -0.68, "RPBE": -0.67}, {"member": "Zr in place of Al", "r²SCAN": -1.2, "PBEsol": -1.08, "RPBE": -1.01}, {"member": "Nb in place of Al", "r²SCAN": -1.13, "PBEsol": -1.04, "RPBE": -0.94}, {"member": "Mo in place of Al", "r²SCAN": -1.3, "PBEsol": -1.4, "RPBE": -1.19}, {"member": "Ru in place of Al", "note": "A form at the boundary that relaxed about 0.1 eV lower isn't counted, since in it the guest or a host's atom moved to the other element's site.", "r²SCAN": -1.19, "PBEsol": -1.17, "RPBE": -1.1}, {"member": "Rh in place of Al", "r²SCAN": -1.03, "PBEsol": -0.95, "RPBE": -0.9}, {"member": "Ag in place of Al", "r²SCAN": -0.61, "PBEsol": -0.53, "RPBE": -0.55}, {"member": "Sn in place of Al", "r²SCAN": -1.6, "PBEsol": -1.49, "RPBE": -1.45}, {"member": "Ta in place of Al", "r²SCAN": -1.06, "PBEsol": -0.99, "RPBE": -0.9}, {"member": "W in place of Al", "r²SCAN": -1.47, "PBEsol": -1.39, "RPBE": -1.23}]}, {"quantity": "change in the ideal work of separation, in eV for each guest, when the boundary is parted into two free faces, with the guest in its lowest form on or just under either face", "methods_and_checks": [{"for": ["Mg in place of Al", "Si in place of Al", "P in place of Al", "S in place of Al", "Cl in place of Al", "Ti in place of Al", "Ni in place of Al", "Cu in place of Al", "Zn in place of Al", "Ge in place of Al", "Zr in place of Al", "Nb in place of Al", "Mo in place of Al", "Rh in place of Al", "Ag in place of Al", "Sn in place of Al", "Ta in place of Al", "W in place of Al"], "about": "r²SCAN relaxations, from a learned potential's search, with the other methods as single points on those structures, scaled to their own lattices. They're at 0 K, with one guest in a small periodic cell. A guest is kept to its named sort of site, in the bulk too, though it may prefer another. In our tests on 6 cases in conducting compounds, twice the area moved the lowest segregation energy by 0.03 eV on average (3% of the mean size, and at most 0.05 eV), and the change in the work of separation by 0.02 eV on average (2% of the mean size, and at most 0.03 eV). Harder searches on other potentials found a form over 0.05 eV lower, in the bulk or at the boundary, in 1 of 20 random cases, and on the faces in 1 of 20. The wider cells were of NiAl, RuAl and TiN, the searches were in those, ZrN and TaN, and neither had a silicide or an antisite. Too few measurements could be compared to pass or fail our changes to cohesion in conducting compounds. r²SCAN had the right sign for 0 of 2 guests that mechanical tests find to strengthen NiAl's boundaries, or for 2 of 2 with the guest left where the cut finds it. No other compound was checked."}, {"for": ["Mn in place of Al", "Co in place of Al"], "about": "r²SCAN relaxations, from a learned potential's search, with the other methods as single points on those structures, scaled to their own lattices. They're at 0 K, with one guest in a small periodic cell. A guest is kept to its named sort of site, in the bulk too, though it may prefer another. In our tests on 6 cases in conducting compounds, twice the area moved the lowest segregation energy by 0.03 eV on average (3% of the mean size, and at most 0.05 eV), and the change in the work of separation by 0.02 eV on average (2% of the mean size, and at most 0.03 eV). Harder searches on other potentials found a form over 0.05 eV lower, in the bulk or at the boundary, in 1 of 20 random cases, and on the faces in 1 of 20. The wider cells were of NiAl, RuAl and TiN, the searches were in those, ZrN and TaN, and neither had a silicide or an antisite. Too few measurements could be compared to pass or fail our changes to cohesion in conducting compounds. r²SCAN had the right sign for 0 of 2 guests that mechanical tests find to strengthen NiAl's boundaries, or for 2 of 2 with the guest left where the cut finds it. No other compound was checked."}], "members": [{"member": "Mg in place of Al", "r²SCAN": -0.18, "PBEsol": -0.24, "RPBE": -0.18}, {"member": "Si in place of Al", "r²SCAN": -0.44, "PBEsol": -0.37, "RPBE": -0.41}, {"member": "P in place of Al", "r²SCAN": -1.3, "PBEsol": -1.28, "RPBE": -1.25}, {"member": "S in place of Al", "r²SCAN": -2.37, "PBEsol": -2.1, "RPBE": -2.21}, {"member": "Cl in place of Al", "r²SCAN": -3.43, "PBEsol": -3.2, "RPBE": -3.42}, {"member": "Ti in place of Al", "PBEsol": -0.09}, {"member": "Mn in place of Al"}, {"member": "Co in place of Al", "r²SCAN": 0.41, "PBEsol": 0.59, "RPBE": 0.4}, {"member": "Ni in place of Al", "r²SCAN": 0.71, "PBEsol": 0.81, "RPBE": 0.65}, {"member": "Cu in place of Al", "r²SCAN": 0.52, "PBEsol": 0.54, "RPBE": 0.39}, {"member": "Zn in place of Al", "r²SCAN": -0.03, "PBEsol": -0.01, "RPBE": -0.21}, {"member": "Ge in place of Al", "r²SCAN": -0.96, "PBEsol": -0.87, "RPBE": -0.95}, {"member": "Zr in place of Al", "r²SCAN": 0.15, "PBEsol": 0.16, "RPBE": 0.22}, {"member": "Nb in place of Al", "r²SCAN": 0.09, "PBEsol": 0.04, "RPBE": 0.04}, {"member": "Mo in place of Al", "r²SCAN": 0.42, "PBEsol": 0.35, "RPBE": 0.35}, {"member": "Rh in place of Al", "PBEsol": 0.27, "RPBE": -0.16}, {"member": "Ag in place of Al", "r²SCAN": -0.3, "PBEsol": -0.21, "RPBE": -0.54}, {"member": "Sn in place of Al", "r²SCAN": -0.78, "PBEsol": -0.73, "RPBE": -0.82}, {"member": "Ta in place of Al", "r²SCAN": -0.04, "RPBE": -0.06}, {"member": "W in place of Al", "r²SCAN": 0.04, "PBEsol": 0.01, "RPBE": 0.0}]}]}